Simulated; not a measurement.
{"formula": "PdIn10S10", "space_group": "Pbam", "property": "Bader charges", "method": {"name": "r²SCAN+rVV10, with Bader's analysis of the density", "program": "our DFT code", "known_error": "In our tests on over 100 crystals, our DFT code's and VASP's mean charges of an element differed by 0.01 e in the median, and by about 0.3 e at most, in perchlorates, where our DFT code's match a calculation with all the electrons."}, "notes": ["Sites are numbered by element in the order of the structure's list, and are given only where an element's atoms differ by 0.05 e or more.", "A Bader charge is not an oxidation state: in a salt it's usually smaller, and in an alloy it also counts how the atoms share the space.", "Our own script averages the atoms' charges, and gives any maximum of the density on a bond between two like atoms of a non-metal or metalloid to those atoms."], "caution": "The crystal's structure or ground state is in some doubt; see the notes after the results.", "values": {"mean_charges_e": {"Pd": -0.95, "In": 1.06, "S": -0.97}, "charges_of_unlike_sites_e": {"In1": 1.04, "In2": 0.98, "In3": 1.33, "In4": 0.98, "S1": -0.95, "S2": -0.99, "S3": -1.0, "S4": -0.94}, "mean_basin_volumes_Å3": {"Pd": 23.1, "In": 20.4, "S": 27.5}}, "structure": {"cell": {"a": 11.431, "b": 11.947, "c": 7.355}, "sites": [["Pd", "2a", 0, 0, 0], ["In", "4f", 0, 0.5, 0.2686], ["In", "4g", 0.1667, 0.1512, 0], ["In", "4h", 0.1422, 0.2199, 0.5], ["In", "8i", 0.1246, 0.907, 0.2493], ["S", "4g", 0.1104, 0.6094, 0], ["S", "4h", 0.075, 0.7679, 0.5], ["S", "4h", 0.2219, 0.0334, 0.5], ["S", "8i", 0.1679, 0.3246, 0.219]], "relaxed_in": "r²SCAN+rVV10", "starting_structure": "a calculated one from the Open Quantum Materials Database"}, "ground_state": {"method": "r²SCAN+rVV10", "program": "our DFT code", "energy_above_hull_meV_per_atom": 49, "magnetic_order": "none"}, "notes_on_the_results": {"notes": ["The remaining notes are on the crystal's structure and ground state.", "In r²SCAN+rVV10, a gap as narrow as this crystal's is often half the real one, or less."]}, "run_times": {"this_property": ["Our DFT code, r²SCAN+rVV10 single point with Bader charges (42 atoms, 54 k-points): 75 s on 16 vCPUs (Intel Xeon)."]}}